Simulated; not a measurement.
{"formula": "C5H5N5O", "space_group": "P2_1/c", "property": "orbital make-up of the electronic states", "method": {"name": "r²SCAN+rVV10, with Löwdin's projections of the states", "program": "our DFT code", "known_error": "In our tests on 61 crystals, our DFT code and VASP agreed within 0.05 eV on a centre and 1 point on a share nine times in ten, but another choice of orbitals often changes a share by 10 to 60% of itself, and typically moves a centre by 0.1 eV, or by 0.3 for an early metal's d and 0.7 for a metal's p."}, "notes": ["Our DFT code projects the states on free atoms' orbitals, made orthogonal by Löwdin's method, and our own script averages over energy, so counts and shares are approximate.", "A shell's centre is the mean energy of the middle 80% of its filled states, over all its element's atoms, and its marks are the means around their 10% and 90% points. Its count includes its share of the bonds, so a formally empty shell has one too.", "Energies are from the valence-band top, and states are counted down to −12 eV. A shell may have gaps between its marks, so its centre is a mean and needn't be a level. Weight in a distant band can pull a mark far out, and the centre too.", "The shares of the highest filled and the lowest empty state are means over any states that are degenerate with them. Those within 0.3 eV can differ, since a flatter band nearby can outweigh that state.", "The rest of the states lies in shells that aren't named, such as most elements' outer s, or in no orbital, as between the atoms.", "The remaining notes are on the crystal's structure and ground state.", "In a crystal of molecules, the gap in r²SCAN+rVV10 was typically 35 to 45% narrower than by G₀W₀ in our tests."], "caution": "Some of these results are doubtful; see the notes after them.", "values": {"filled_shells": {"C 2p": {"electrons_per_atom": 2.3, "centre_eV": -5.87, "lower_mark_eV": -10.2, "upper_mark_eV": -1.1}, "H 1s": {"electrons_per_atom": 0.5, "centre_eV": -7.24, "lower_mark_eV": -10.5, "upper_mark_eV": -4.9}, "O 2p": {"electrons_per_atom": 4.7, "centre_eV": -3.24, "lower_mark_eV": -6.9, "upper_mark_eV": -0.8}, "N 2p": {"electrons_per_atom": 3.5, "centre_eV": -5.32, "lower_mark_eV": -10.4, "upper_mark_eV": -1.2}}, "shares_within_0.3_eV_of_the_valence_band_top_percent": {"C 2p": 50, "N 2p": 32, "O 2p": 17, "the rest": 1}, "shares_within_0.3_eV_of_the_conduction_band_bottom_percent": {"C 2p": 63, "N 2p": 27, "O 2p": 3, "the rest": 6}, "shares_of_the_highest_filled_state_percent": {"C 2p": 53, "N 2p": 32, "O 2p": 13, "the rest": 2}, "shares_of_the_lowest_empty_state_percent": {"C 2p": 62, "N 2p": 28, "O 2p": 3, "the rest": 7}}, "structure": {"cell": {"a": 4.979, "b": 8.899, "c": 14.065, "beta": 110.48}, "sites": [["C", "4e", 0.0257, 0.2408, 0.4368], ["C", "4e", 0.0773, 0.7219, 0.4098], ["C", "4e", 0.1233, 0.1681, 0.635], ["C", "4e", 0.2615, 0.6039, 0.6572], ["C", "4e", 0.2783, 0.0938, 0.5817], ["H", "4e", 0.1574, 0.1372, 0.7126], ["H", "4e", 0.1985, 0.6718, 0.2917], ["H", "4e", 0.3404, 0.0855, 0.4412], ["H", "4e", 0.3766, 0.5674, 0.4039], ["H", "4e", 0.3739, 0.5376, 0.7239], ["O", "4e", 0.4573, -0.009, 0.6183], ["N", "4e", 0.0622, 0.7082, 0.6575], ["N", "4e", 0.1187, 0.6893, 0.5096], ["N", "4e", 0.2247, 0.1371, 0.4818], ["N", "4e", 0.2318, 0.6466, 0.3655], ["N", "4e", 0.3064, 0.5872, 0.5707]], "relaxed_in": "r²SCAN+rVV10", "starting_structure": "a measured one from the Crystallography Open Database"}, "ground_state": {"method": "r²SCAN+rVV10", "program": "our DFT code", "energy_above_hull_meV_per_atom": 152, "magnetic_order": "none"}, "notes_on_the_results": {"notes": ["What a shell has below the lowest energy that is counted, as in the 2s bands of N, O and F, is left out, so its count can be short. That limit may run through a band here, so the marks and centres of C 2p, H 1s and N 2p may depend on it."]}, "run_times": {"this_property": ["Our DFT code, r²SCAN+rVV10 single point with density of states (64 atoms, 45 k-points, 385-point k-mesh for the density of states): 3.2 min on 16 vCPUs (Intel Xeon)."]}}